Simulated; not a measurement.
{"formula": "Cr7Al45", "space_group": "C2/m", "property": "relaxed structure and formation energy", "method": {"name": "r²SCAN", "program": "dft", "known_error": "On magnetic metals in our tests, it missed measured formation enthalpies by 0.08 eV per atom and volumes by 2% on average."}, "notes": ["A learned potential took the relaxation's first steps, and DFT finished it. No distortion of lower symmetry was looked for, except any that an order of spins or orbitals brings, so the crystal may be unstable against one.", "The hull is built from a list of measured and predicted phases of these elements, in the same method. Most of those were relaxed by a learned potential and then loosely by DFT, which in a few left the potential's cell as it was.", "In our tests the cohesive energies of 22 transition metals missed by 0.4 eV per atom on average, and a compound carries its elements' errors in proportion.", "The states at the Fermi level are averaged over about 0.1 eV.", "A label such as Cr1 counts that element's sites, in the structure's order.", "The formation energy is relative to antiferromagnetic bcc Cr and fcc Al.", "Our list of phases has no other structure of this formula, so none was compared.", "r²SCAN puts the magnetic metals Cr, Fe and Co too low in energy beside many of their compounds, so one that has been made can seem unstable, most of all where that element is among its competing phases. In our tests, the formation energies of CoSb, Co₂P, Zr₂Co, HfCo₂, FeGe, FeSi and Cr₃Si lay about 0.1 to 0.2 eV per atom above measured ones, but those of Pt's alloys with Cr or Fe (CrPt₃, FePt, FePt₃ and Fe₃Pt) lay about as far below.", "r²SCAN can give a metal moments that are too large, or that the real one lacks, and can choose the wrong order."], "values": {"formation_energy_eV_per_atom": -0.088, "energy_above_hull_meV_per_atom": 20, "cohesive_energy_eV_per_atom": 3.67, "band_gap_eV": 0.0, "states_at_fermi_level_per_eV_per_atom": 0.27, "unenhanced_sommerfeld_coefficient_mJ_per_K2_per_mol_of_atoms": 0.64, "density_g_per_cm3": 3.3, "volume_Å3_per_atom": 15.28, "magnetic_order": "antiferromagnetic", "kind_of_order_is_decided_in_this_method": true, "net_moment_μB_per_formula_unit": 0.0, "dimensions_of_bonding": 3, "is_polar": false, "nearest_neighbours_Å": {"Cr–Al": 2.45, "Al–Al": 2.55}, "neighbours": {"Cr1 and Cr2": "12 Al at 2.46 to 2.87 Å [icosahedron]", "Cr3": "11 Al at 2.45 to 2.76 Å and 1 Cr at 2.59 Å [icosahedron]", "Al1": "4 Cr at 2.54 Å and 8 Al (2 at 2.55, 4 at 2.66 and 2 at 2.69 Å) [icosahedron]", "Al2, Al4, Al10 and Al14": "2 Cr at 2.45 to 2.57 Å and 10 Al at 2.66 to 2.92 Å", "Al3, Al12 and Al16": "10 Al at 2.65 to 2.95 Å and 1 Cr at 2.64 to 2.83 Å", "Al5": "1 Cr at 2.58 Å and 10 Al at 2.65 to 2.88 Å", "Al6": "10 Al at 2.64 to 3.00 Å and 3 Cr (2 at 2.73 and 1 at 2.84 Å)", "Al7": "3 Cr (1 at 2.49 and 2 at 2.58 Å) and 9 Al at 2.55 to 2.83 Å [icosahedron]", "Al8": "2 Cr at 2.65 Å and 10 Al at 2.78 to 2.88 Å", "Al9 and Al11": "11 Al at 2.66 to 3.13 Å and 2 Cr at 2.75 to 2.76 Å", "Al13": "1 Cr at 2.68 Å and 11 Al at 2.70 to 3.13 Å", "Al15": "10 Al at 2.72 to 3.00 Å and 2 Cr at 2.76 and 2.87 Å"}, "lowest_mixture_of_other_formulas": [{"formula": "CrAl3", "space_group": "I4/mmm", "share_of_atoms": 0.538, "formation_energy_eV_per_atom": -0.201, "structure_is_from": "the Materials Project"}, {"formula": "Al", "share_of_atoms": 0.462}], "energy_above_that_mixture_meV_per_atom": 20}, "structure": {"cell": {"a": 20.454, "b": 7.501, "c": 10.857, "beta": 107.5}, "sites": [["Cr", "2a", 0, 0, 0], ["Cr", "4i", 0.2506, 0, 0.2395], ["Cr", "8j", 0.085, 0.3275, 0.4176], ["Al", "2d", 0, 0.5, 0.5], ["Al", "4i", 0.0806, 0, 0.4406], ["Al", "4i", 0.0893, 0, 0.8453], ["Al", "4i", 0.1287, 0, 0.1131], ["Al", "4i", 0.2243, 0, 0.992], ["Al", "4i", 0.292, 0, 0.5136], ["Al", "4i", 0.3741, 0, 0.3668], ["Al", "4i", 0.3851, 0, 0.7718], ["Al", "4i", 0.4775, 0, 0.243], ["Al", "8j", 0.0362, 0.1882, 0.2055], ["Al", "8j", 0.0455, 0.1963, 0.6222], ["Al", "8j", 0.0689, 0.3162, 0.9906], ["Al", "8j", 0.1646, 0.3068, 0.8534], ["Al", "8j", 0.1812, 0.187, 0.3543], ["Al", "8j", 0.1899, 0.1869, 0.6177], ["Al", "8j", 0.2066, 0.3118, 0.1339]], "relaxed_in": "r²SCAN", "before_relaxation": {"source": "a calculated one from the Materials Project", "space_group": "C2/m", "cell": {"a": 20.422, "b": 7.487, "c": 10.845, "beta": 107.49}, "sites": [["Cr", "2a", 0, 0, 0], ["Cr", "4i", 0.2506, 0, 0.2393], ["Cr", "8j", 0.0849, 0.3277, 0.4175], ["Al", "2d", 0, 0.5, 0.5], ["Al", "4i", 0.0805, 0, 0.4406], ["Al", "4i", 0.0894, 0, 0.8448], ["Al", "4i", 0.1288, 0, 0.1129], ["Al", "4i", 0.2243, 0, 0.9918], ["Al", "4i", 0.2918, 0, 0.5137], ["Al", "4i", 0.374, 0, 0.3665], ["Al", "4i", 0.3849, 0, 0.772], ["Al", "4i", 0.4774, 0, 0.2432], ["Al", "8j", 0.0361, 0.188, 0.2055], ["Al", "8j", 0.0454, 0.1963, 0.6221], ["Al", "8j", 0.069, 0.3161, 0.9907], ["Al", "8j", 0.1648, 0.3072, 0.8539], ["Al", "8j", 0.1814, 0.187, 0.3548], ["Al", "8j", 0.1899, 0.1868, 0.6181], ["Al", "8j", 0.2066, 0.3116, 0.1341]]}}, "notes_on_the_results": {"notes": ["The relaxed crystal is itself among the listed phases, one from the Materials Project, and the Materials Project or the COD lists a sample in its space group."]}, "run_times": {"relaxation_and_ground_state": ["The learned potential PET-OMat, first guess at the structure, which DFT may not use (52 atoms): 10 s on 4 vCPUs (Intel Xeon).", "r²SCAN single point, 55 runs (spin-polarised): from 40 s (52 atoms, 60 k-points, light settings) to 2.0 h (104 atoms, 64 k-points) on 16 vCPUs, summing to 6.9 h.", "r²SCAN single point, 2 runs (52 atoms): 4 s (72 k-points, light settings) and 28 s (135 k-points, spin-polarised) on one H100 GPU.", "r²SCAN single point, 4 runs (spin-polarised, light settings): from 11 min to 17 min (both of those: 104 atoms, 36 k-points) on 32 vCPUs, summing to 58 min.", "r²SCAN relaxation, 2 runs (52 atoms, 50 k-points, spin-polarised, 6 steps): 7.4 to 8.3 min each on 16 vCPUs (AMD EPYC).", "r²SCAN relaxation, 3 runs (52 atoms, 50 k-points, spin-polarised): from 34 s (4 steps) to 5.1 min (9 steps) on one H100 GPU, summing to 6.6 min.", "r²SCAN relaxation, with its SCF unconverged (52 atoms, 50 k-points, spin-polarised, 1 step): 41 s on one H100 GPU.", "r²SCAN single point with band energies (104 atoms, 64 k-points, bands at 84 k-points, spin-polarised): 23 min on 16 vCPUs (AMD EPYC).", "Together these used 152 vCPU-hours and 7.8 min of an H100."]}}